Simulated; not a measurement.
{"formula": "CaTiTeO6", "space_group": "P312", "property": "point defect", "of": {"defect": "Ca vacancy"}, "method": {"name": "HSE06 supercell at one k-point, with the atoms held where r²SCAN left them after a search in PBEsol, and corrected for its size", "program": "VASP 6.6.1, with our DFT code for the band gap and the permittivities, and pydefect 0.10.1 for the correction"}, "notes": ["Charges from +4 to −2 were calculated, in a supercell of 72 atoms whose images lie 10.0 Å apart. There, at one mean-value k-point, away from Γ, VASP relaxed 45 defect structures with PBEsol, and then, with r²SCAN, the best at each charge that the defect held. A relaxation stops, often at its first step in the second functional, once it is predicted to gain under 4 meV more in the first or 8 meV in the second, and that gain is counted. One that runs out of steps may have up to 50 meV left. The size correction (after Kumagai and Oba) uses a static permittivity of 9.3 to 15.8 by axis.", "At a charge of 0 or above, the vacancy's holes can bond the anions around it in many ways. So further starting structures brought those anions together, or moved one towards the empty site. The most promising new structures, if any, were also relaxed in r²SCAN, and count where it finds them clearly lower. A still lower one isn't ruled out.", "Each charge's spin was chosen at a k-point that splits degenerate levels, and in PBEsol unless another came close there, so a higher one may be the true one. Only the nearest neighbours are listed, so longer bonds may be left out.", "In such a compound of Ti, HSE06's gap may be too wide as well as too narrow, and the levels' depths err with it.", "The remaining notes are on the crystal's structure and ground state.", "In a wide-gap oxide of Ti, V, Nb, Ta, Mo or W, the gap in r²SCAN is typically 0 to 15% below the measured edge of absorption, by our tests."], "caution": "Some of these results are doubtful; see the notes after them.", "values": {"host_band_gap_eV": 4.29, "stable_charges": null, "transition_levels": [{"charges": "+4/+2", "above_valence_band_eV": null, "below_conduction_band_eV": null}, {"charges": "+2/-2", "above_valence_band_eV": 1.57, "below_conduction_band_eV": 2.73}]}, "structure": {"cell": {"a": 5.16, "c": 5.007}, "sites": [["Ca", "1a", 0, 0, 0], ["Ti", "1d", "1/3", "2/3", 0.5], ["Te", "1f", "2/3", "1/3", 0.5], ["O", "6l", 0.3758, 0.0061, 0.7131]], "relaxed_in": "r²SCAN", "starting_structure": "a calculated one, made by putting other elements into a structure from the Materials Project or the Crystallography Open Database and relaxing it with the learned potential PET-OMat"}, "ground_state": {"method": "r²SCAN", "program": "our DFT code", "energy_above_hull_meV_per_atom": 0, "magnetic_order": "none"}, "notes_on_the_results": {"notes": ["VASP then ran HSE06 on eight of the defect's structures and on the perfect cell, with the atoms held. Those are the states that were stable in r²SCAN or might become so, and the hybrid hasn't tested any other charge. The valence-band top is the perfect cell's highest level, moved by r²SCAN's step from its k-point to the true top, and the gap of 4.3 eV is HSE06's by our DFT code. These values leave out spin–orbit coupling, which hardly changes the ground state's gap.", "The study in r²SCAN has these doubts. At a charge of +4, but for the move of the valence-band top to HSE06's, holes are bound hardly more deeply than in the perfect crystal, if at all, and may lie on the host. So that charge isn't counted. Whether a charge more positive than +2 is stable isn't known, since that turns on an energy that this method can't give. The hybrid ran only on its structures, so a level beside a charge of +4 isn't settled here either.", "As the Fermi level rises through the gap, the defect's charge seems to go from +4 to +2, then −2. (+4/+2) isn't settled, and came out 0.56 eV above the valence-band top and 3.73 eV below the conduction-band bottom. It takes more than one electron at once, but there the charge +3 lies 0.09 eV higher, so near that a negative U isn't shown. (+2/−2) lies 1.57 eV above the valence-band top and 2.73 eV below the conduction-band bottom. It takes more than one electron at once (negative U), and there the charge +1 lies 0.36 eV higher, 0 lies 1.35 eV higher and −1 lies 0.51 eV higher.", "Counting from the valence-band top, the study from r²SCAN's energies, in the same gap, has (+4/+2) at 0.60 eV; (+2/−2) at 1.44 eV. Not all of that study's levels are settled.", "At a charge of −2, its 6 nearest O (at first 2.40 Å away) move about 0.1 Å outwards. At a charge of +2, with two unpaired electrons and 98% of the atoms' spin on two O, one O atom nearby moves 1.4 Å towards the site, and then has 1 O at 1.22 Å, while one other O atom moves 1.2 Å towards the site. At a charge of +4, one O atom nearby moves 2.6 Å, into the empty site, and then has 1 O at 1.26 Å, while one other O atom moves 1.9 Å towards the site.", "At a charge of +2, HSE06 leaves a force of 1.4 eV/Å, net of any in the perfect cell, on an atom, so that state might gain up to some tenths of an eV by relaxing."], "on_the_method": {"known_error": "This sort of defect wasn't checked systematically, but donors' levels deeper than 0.1 eV were 0.3 eV from measured ones on average, and anion vacancies' 0.5 eV."}}, "run_times": {"this_property": ["Our DFT code, r²SCAN single point (9 atoms, 96 k-points): 6 s on 4 vCPUs (AMD EPYC).", "Our DFT code, HSE06 single point with band energies (9 atoms, 4×4×4 k-mesh, bands at 2 k-points): 20 s on 16 vCPUs (AMD EPYC).", "Our DFT code, r²SCAN single point with band energies (9 atoms, 6×6×6 k-mesh, bands at 4 k-points): 8 s on 4 vCPUs (AMD EPYC).", "Our DFT code, r²SCAN DFPT Γ-point phonons, permittivity and Born charges with their ground state (9 atoms, 96 k-points, further k-points of its own for the field's response): 18 s on 16 vCPUs (AMD EPYC).", "pydefect, finite-size charge corrections, 62 runs: 2 to 4 s each on 4 vCPUs, summing to 2.4 min.", "Its runs, timed or not, include those on the perfect crystal, and the semilocal search for the defect's structures."]}}